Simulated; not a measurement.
{"material": "amorphous Ti₅₁Ta₂₄Te₂₅ oxide", "nominal_atomic_percent": {"O": 67.95, "Ta": 7.69, "Te": 8.01, "Ti": 16.35}, "how_its_cells_were_made": "The learned potential PET-MAD-S 1.6 cooled 6 melts of about 102 atoms (starting temperature 3000 to 4100 K) at 66 to 90 K/ps, with its pressure corrected to DFT's, to 45% of their starting temperature, and then to 300 K in a few ps. VASP, in r²SCAN+rVV10 without spin, then relaxed each glass's atoms and volume at 0 K. Springs kept the hot anions from pairing. So fast a quench leaves more disorder than a real glass has, and the composition may really crystallise or unmix.", "cell": "Number 2 of 6. One cell's values scatter about the glass's.", "atoms_in_the_cell": {"O": 70, "Ta": 8, "Te": 8, "Ti": 17}, "structure": {"method": "A learned potential's quench, last relaxed in r²SCAN+rVV10 by our DFT code.", "cubic_cell_side_angstrom": 11.059, "positions_angstrom": {"O": [[7.49, 6.28, 2.65], [10.45, 11.05, 4.37], [7.93, 3.54, 7.5], [4.35, 5.73, 5.77], [7.94, 4.1, 1.28], [5.55, 0.11, 7.48], [9.33, 8.55, 4.15], [3.34, 5.82, 0.06], [4.06, 1.0, 9.48], [7.33, 8.86, 2.48], [6.53, 0.67, 5.35], [2.24, 11.01, 1.66], [0.23, 7.16, 5.42], [6.14, 4.66, 4.48], [1.55, 3.72, 10.83], [5.6, 4.66, 1.75], [1.12, 4.27, 8.28], [6.09, 2.33, 8.74], [9.48, 5.93, 8.22], [4.5, 9.34, 2.34], [0.94, 4.9, 3.96], [10.41, 2.27, 7.51], [8.5, 1.97, 5.62], [8.01, 0.72, 8.13], [9.8, 8.29, 9.66], [1.17, 2.26, 2.55], [3.9, 2.9, 3.77], [10.49, 4.63, 6.39], [3.65, 3.88, 9.21], [8.93, 6.47, 0.62], [10.68, 4.17, 1.54], [2.69, 3.86, 5.92], [5.83, 7.64, 4.49], [3.64, 2.07, 1.21], [2.82, 10.0, 8.45], [4.02, 6.64, 2.67], [1.07, 10.16, 6.34], [9.48, 10.55, 6.49], [6.11, 4.39, 10.42], [1.82, 1.58, 7.23], [10.94, 10.35, 8.8], [9.68, 8.83, 1.19], [5.19, 8.44, 9.73], [7.05, 2.39, 3.22], [8.92, 10.6, 10.13], [10.68, 6.81, 2.74], [4.81, 8.86, 7.36], [3.71, 10.18, 10.93], [1.04, 9.06, 3.9], [2.08, 0.43, 4.03], [9.88, 8.29, 6.98], [0.6, 6.24, 10.1], [8.2, 6.32, 5.69], [7.66, 0.66, 1.19], [7.45, 6.49, 9.74], [9.78, 1.83, 2.8], [9.82, 4.05, 9.92], [2.87, 8.07, 5.65], [5.94, 6.67, 7.26], [1.17, 9.16, 10.99], [6.24, 10.81, 10.12], [4.12, 10.47, 5.19], [10.76, 11.05, 1.29], [1.42, 0.99, 10.0], [5.9, 7.13, 0.83], [7.53, 9.02, 8.15], [9.08, 4.27, 3.81], [0.18, 2.5, 5.04], [2.95, 6.47, 8.27], [5.36, 2.9, 6.4]], "Ta": [[1.16, 3.23, 6.68], [2.16, 5.27, 9.58], [5.67, 7.94, 2.55], [7.08, 5.67, 0.47], [10.75, 3.62, 3.4], [8.93, 7.69, 2.43], [4.66, 10.18, 9.03], [6.93, 1.77, 6.94]], "Te": [[7.63, 0.95, 10.2], [3.76, 5.02, 1.74], [10.91, 3.03, 0.06], [2.68, 9.23, 1.15], [5.77, 10.03, 5.91], [5.44, 4.1, 8.7], [8.08, 0.86, 2.98], [1.16, 6.9, 3.8]], "Ti": [[9.57, 3.95, 7.96], [10.01, 1.22, 5.94], [3.03, 1.01, 10.87], [4.45, 3.88, 5.23], [1.45, 0.09, 8.33], [9.8, 6.43, 6.45], [3.87, 7.19, 6.85], [10.48, 9.25, 5.36], [0.4, 0.48, 2.87], [9.24, 9.74, 8.2], [2.94, 1.68, 2.86], [6.36, 6.23, 5.45], [9.82, 6.58, 9.99], [10.52, 9.82, 10.97], [7.38, 4.2, 2.99], [2.32, 9.86, 5.11], [6.49, 7.69, 8.73]]}}, "density": {"method": "The volume that VASP's r²SCAN+rVV10 gave after the learned potential's quench.", "known_error": "It was 4% from the measured density (root mean square) in 45 oxide glasses and dense films.", "g_per_cm3": 5.4}, "thermal_conductivity": {"method": "Calculated by the harmonic theory of Allen and Feldman, in r²SCAN+rVV10 without spin, by our plane-wave PAW DFT code. That relaxed the cell's atoms again at its volume, to 0.003 eV/Å, and found its force constants by perturbation theory, at 500 eV and Γ. They were interpolated to 4×4×4 wavevectors, with the long-ranged forces of the Born charges. A mode's diffusivity sums its couplings to the others by the heat flux, and we gave that sum's delta function a Gaussian's standard deviation of 1.1 meV, which is four spacings of the lower half of the modes. The modes have Bose–Einstein statistics, and the structure is frozen at every temperature. Anharmonicity, the long free paths of sound waves, any electrons' heat and a film's interfaces are left out.", "known_error": "It usually reads low, and it failed its check on films. For about 55 bulk oxide glasses at room temperature, it gave a median 0.8 of the measured value, and 0.65 to 1.1 for eight in ten. About a quarter of those were measured as diffusivities, which we multiplied by our own heat capacities. For 19 oxide and nitride films the median was 0.8 too, but that range was 0.5 to 1.6, and it predicted the changes between one laboratory's films no better than assuming none. In–Zn and In–Ga–Zn oxides read 0.45 to 0.75, and no oxide of Hf or Zr could be checked. Other temperatures are nearly unchecked, and the cold values can be much lower still, as Si₃N₄'s was at 100 K.", "at_300_k_w_per_m_k": 0.78, "along_x_y_and_z_at_300_k_w_per_m_k": [0.816, 0.739, 0.783], "by_temperature_w_per_m_k": {"100 K": 0.37, "150 K": 0.523, "200 K": 0.636, "250 K": 0.719, "300 K": 0.78, "400 K": 0.859, "500 K": 0.905, "600 K": 0.934}}, "dielectric_response": {"method": "Perturbation theory in r²SCAN+rVV10 by our DFT code, on a shifted 2×2×2 mesh, with the ions' part from the harmonic modes at Γ. One soft mode can dominate that part in a cell.", "known_error": "These weren't themselves checked against measurements. In 356 oxide cells both constants were a median 2% above those of a method in VASP, whose static constant erred by about 25% against measured oxides. That one was 1.6 to 1.8 times too high for five of nine films with much La or Zr, and only 0.4 to 0.6 of the four highest measured constants, those of Nb₂O₅, SrTa₂O₆, LaLuO₃ and a bismuth borate.", "electronic_dielectric_constant": 4.93, "static_dielectric_constant": 22.5, "mean_born_charges_e": {"O": -2.51, "Ta": 6.68, "Te": 4.34, "Ti": 5.17}}, "run_times": ["r²SCAN+rVV10 relaxation, perturbation theory with a field and Allen–Feldman sums in our DFT code (103 atoms): 615 s on 16 vCPUs (AMD EPYC)."]}